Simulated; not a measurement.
{"formula": "CaEuU2O8", "space_group": "R-3m", "property": "magnetic ordering temperature, exchange couplings and magnons", "method": {"name": "r²SCAN+U (U = 5.4 eV on Eu) linear response, with a classical Monte Carlo", "program": "The DFT code and UppASD 6.0.2", "known_error": "Our tests had too few crystals with such spins to give its error."}, "notes": ["These values belong to the calculated collinear order, which may well not be the real one, and another order would have others.", "The spins are turned slightly, with all the electrons free to relax, and the energy is mapped on E = −Σ J e·e over pairs of unit vectors, so a positive J favours parallel spins.", "The response is on a k-mesh of 676 points, with 132 empty bands and a smearing of 0.1 eV.", "The Curie–Weiss temperature is much rougher than an ordering temperature, and can have the wrong sign where couplings compete.", "The remaining notes are on the crystal's structure and ground state.", "r²SCAN puts Eu's filled 4f levels too high, which narrows the gap of a compound of divalent Eu or closes it, and its volume can be 5% too small. It also binds trivalent Eu too weakly, by about 0.6 eV for each Eu atom beyond its usual error, in our test against measurement.", "Without a U, r²SCAN can turn an insulating oxide or halide with moments into a metal.", "r²SCAN can choose the wrong magnetic order in a metal."], "caution": "Some of these results are doubtful; see the notes after them.", "values": {"curie_temperature_K": null}, "structure": {"cell": {"a": 3.881, "c": 35.838}, "sites": [["Ca", "3a", 0, 0, 0], ["Eu", "3b", 0, 0, 0.5], ["U", "6c", 0, 0, 0.2513], ["O", "6c", 0, 0, 0.0677], ["O", "6c", 0, 0, 0.1938], ["O", "6c", 0, 0, 0.3063], ["O", "6c", 0, 0, 0.4319]], "relaxed_in": "r²SCAN", "starting_structure": "a calculated one, made by putting other elements into a structure from the Materials Project or the Crystallography Open Database and relaxing it with the learned potential PET-OMat"}, "ground_state": {"method": "r²SCAN", "program": "dft", "energy_above_hull_meV_per_atom": 8, "magnetic_order": "ferromagnetic", "kind_of_order_is_decided_in_this_method": false}, "notes_on_the_results": {"notes": ["None of the figures below is given as a value, since its Eu has the moment of the trivalent ion, whose real orbital moment cancels its spin, so that the real crystal may lack the model's spins on Eu.", "Because of the f moments of U, none of the figures below is given as a value.", "An oxide or a halide without a gap is often a false metal, whose couplings can be far from the real crystal's.", "In this calculation it is a metal. Its spins are Eu 7.00 μB, with what they induce around them. The moment on U (0.33 μB) counts as induced, and not as a spin. Spin–orbit coupling is left out, and the functional describes the f moments of U badly, so what follows may be far from the truth.", "The chief couplings in meV, each with the first atom's number of such neighbours: Eu–Eu +1.06 (2 at 3.88 Å), +0.34 (4 at 3.88 Å), +0.20 (4 at 6.72 Å), +0.10 (2 at 6.72 Å), +0.48 (2 at 7.76 Å), +0.11 (4 at 7.76 Å), +0.12 (4 at 10.27 Å), +0.06 (4 at 10.27 Å), +0.03 (4 at 10.27 Å). They are chosen by strength, number and nearness, and the strongest left out is Eu–Eu +0.22 (2 at 11.64 Å), +0.03 (4 at 11.64 Å).", "All of one atom's couplings add up to: Eu +6.44 meV. The model fades them out between 7 and 14 Å, and each sum is of the faded ones, though the chief couplings are given whole. Pairs that the crystal's symmetry relates have different couplings in this order, which no Heisenberg model on a rigid lattice would give. One cause may be that the order strains the cell, so that the pairs' lengths differ from those listed by up to 0.05 Å. The couplings are therefore averaged for all but the magnons, and then add up to: Eu +6.45 meV.", "In the model this order is stable against every small turn, so no spiral, canting or other order lies lower.", "In a classical Monte Carlo (UppASD) it orders at 18 K, against 25 K in mean field. In one direction its order has next to no stiffness, since its layers or chains are hardly coupled or since couplings cancel, and a lone layer or chain of such spins never quite orders. So the Monte Carlo's figure is only an estimate: the temperature at which the order spreads across the finite sample that was simulated, or across one of its layers. Whether and where the real crystal orders would depend on its anisotropy and on quantum fluctuations, which are left out. In at least one direction its spins are joined only by pairs over 10.5 Å apart, whose couplings the model mostly or wholly fades out, so the metal's own may be stronger. The Curie–Weiss temperature is +25 K.", "Magnons, by UppASD's linear spin-wave theory without anisotropy: their band is 2.3 meV wide, and some spins twist almost freely, at least in one direction, so no stiffness is given for the long waves. The higher magnons would be broadened by the electrons' spin flips.", "The remaining notes are on the crystal's structure and ground state.", "Its Eu has a moment of about 6 μB, which marks it as trivalent, or nearly so. The real trivalent ion has no moment in its ground state, since its orbital moment, which is left out here, cancels its spin. r²SCAN also puts its one empty majority-spin 4f level at or just above the Fermi level, which closes any real gap or makes it far too narrow.", "The magnetic order is undecided, since the lowest states are too close to rank with confidence.", "A distortion to a lower symmetry strains the crystal by up to 0.6% and shifts atoms by up to 0.01 Å, which is averaged out in the structure that is given.", "The ground state's Fermi level lies about 0.2 eV above a gap of about 0.4 eV, with 1 electron between them for every 12 atoms."]}, "run_times": {"this_property": ["r²SCAN+U single point (12 atoms, 98 k-points, spin-polarised, light settings): 2.8 min on 4 vCPUs (Intel Xeon).", "r²SCAN+U single point with exchange couplings (12 atoms, 676 k-points, spin-polarised): 27 min on 16 vCPUs (Intel Xeon).", "UppASD, classical Heisenberg Monte Carlo temperature scan with the model's ground state and spin waves (1 spin and 37 couplings per cell, supercells of some thousands of spins): 25 s on 16 vCPUs (AMD EPYC).", "Together these used 7.5 vCPU-hours."]}}